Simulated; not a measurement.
{"formula": "Nb6WMo5", "space_group": "Immm", "property": "Bader charges", "method": {"name": "r²SCAN, with Bader's analysis of the density", "program": "our DFT code", "known_error": "In our tests on over 100 crystals, our DFT code's and VASP's mean charges of an element differed by 0.01 e in the median, and by about 0.3 e at most, in perchlorates, where our DFT code's match a calculation with all the electrons."}, "notes": ["Sites are numbered by element in the order of the structure's list, and are given only where an element's atoms differ by 0.05 e or more.", "A Bader charge is not an oxidation state: in a salt it's usually smaller, and in an alloy it also counts how the atoms share the space.", "Our own script averages the atoms' charges, and gives any maximum of the density on a bond between two like atoms of a non-metal or metalloid to those atoms.", "Electrons between the atoms, as in an electride, count as an atom's unless the density has a maximum there.", "The values leave out spin–orbit coupling."], "structure": {"cell": {"a": 4.555, "b": 6.439, "c": 13.663}, "sites": [["Nb", "4g", 0, 0.2508, 0], ["Nb", "8l", 0, 0.2496, 0.333], ["W", "2b", 0, 0.5, 0.5], ["Mo", "2c", 0.5, 0.5, 0], ["Mo", "4i", 0, 0, 0.166], ["Mo", "4j", 0.5, 0, 0.3331]], "relaxed_in": "r²SCAN", "starting_structure": "a calculated one from the Alexandria database"}, "values": {"mean_charges_e": {"Nb": 0.59, "W": -0.84, "Mo": -0.54}, "charges_of_unlike_sites_e": {"Mo1": -0.52, "Mo2": -0.52, "Mo3": -0.58}, "mean_basin_volumes_Å3": {"Nb": 14.9, "W": 19.9, "Mo": 18.2}}, "ground_state": {"method": "r²SCAN", "program": "our DFT code", "energy_above_hull_meV_per_atom": 7, "magnetic_order": "none"}, "run_times": {"this_property": ["Our DFT code, r²SCAN single point with Bader charges (12 atoms, 480 k-points): 20 s on 16 vCPUs (AMD EPYC)."]}}